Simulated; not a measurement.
{"formula": "RbCrP2O7", "space_group": "P2_1/c", "property": "refractive index and optical absorption", "method": {"name": "r²SCAN+U by independent particles, moved to HSE06's gap, without excitons, local fields, phonons or spin–orbit coupling", "program": "dft", "known_error": "We have no test on magnets, and in our tests on 54 other crystals with direct gaps over 1.2 eV, it missed the refractive index measured below the gap by 3% on average."}, "notes": ["In a magnet one shift for all transitions is crude, and those within an ion's own shell, which colour many such crystals, are missing.", "The onsets share the error of HSE06's gap. In our tests on 44 magnetic insulators of 3d metals, HSE06 missed the measured gap, mostly an edge of absorption, by 0.7 eV on average, and was usually too wide.", "Coordinates of k are in the reciprocal axes of the conventional cell.", "The remaining notes are on the crystal's structure and ground state.", "In our tests on oxides, the gap in r²SCAN with a U missed measured ones by 0.5 eV on average, and was about as often too wide as too narrow.", "r²SCAN+U can choose the wrong magnetic order, or give one to a crystal that really has none."], "structure": {"cell": {"a": 7.485, "b": 9.921, "c": 8.255, "beta": 106}, "sites": [["Rb", "4e", 0.185, 0.1864, 0.0506], ["Cr", "4e", 0.2373, 0.6005, 0.2608], ["P", "4e", 0.1309, 0.5964, 0.8327], ["P", "4e", 0.4339, 0.6328, 0.6887], ["O", "4e", 0.009, 0.5014, 0.2747], ["O", "4e", 0.0866, 0.7372, 0.758], ["O", "4e", 0.1454, 0.5898, 0.0166], ["O", "4e", 0.3189, 0.6037, 0.5111], ["O", "4e", 0.3299, 0.5537, 0.8089], ["O", "4e", 0.3706, 0.0757, 0.7663], ["O", "4e", 0.4439, 0.7188, 0.2402]], "relaxed_in": "r²SCAN+U (U = 1 eV on Cr)", "starting_structure": "a measured one from the Crystallography Open Database"}, "values": {"refractive_index_at_long_wavelengths": 1.65, "electronic_permittivity": 2.73, "refractive_index_at_589_nm": 1.67, "refractive_index_at_589_nm_by_polarisation": {"at 35° from c": 1.66, "at 51° from a": 1.67, "along b": 1.68}, "birefringence_at_long_wavelengths": 0.024, "birefringence_at_589_nm": 0.026, "abbe_number": 55, "onset_of_direct_absorption_at_1_per_μm_eV": 5.07, "onset_above_band_gap_eV": 0.04, "onset_of_direct_absorption_at_10_per_μm_eV": 6.29, "direct_absorption_at_589_nm_per_μm": 0, "efficiency_of_an_ideal_solar_cell_0.5_μm_thick_by_direct_absorption_percent": 0.0}, "ground_state": {"method": "r²SCAN+U", "program": "dft", "energy_above_hull_meV_per_atom": 0, "magnetic_order": "antiferromagnetic"}, "notes_on_the_results": {"notes": ["Every transition is moved up by 1.57 eV, which makes the least direct gap 5.04 eV, as in HSE06. That is also its band gap, to within 0.02 eV.", "The transition across r²SCAN+U's least direct gap, at a point near k = (0.02, 0, −0.31), is weak: its Kane energy 2|p|²/m is 0.04 eV, as a mean over polarisations. The first transition at that point whose mean Kane energy is 1 eV or more lies 2.94 eV higher.", "Some polarisation reaches 1 per μm at 5.05 eV, and at 5.26 eV all of them do, a spread of 0.21 eV. The first polarisation lies along b and the last at 6° from c, 90° apart.", "Up to 12 eV, the mean ε₂, smoothed by 0.1 eV, has peaks of 0.27 at 5.5 eV and 1.7 at 7.4 eV."]}, "run_times": {"this_property": ["HSE06 single point with band energies (44 atoms, 12 k-points, bands at 7 k-points, spin-polarised): 2.2 min on 16 vCPUs (AMD EPYC).", "r²SCAN+U single point with independent-particle optics (44 atoms, 72 k-points, 298 bands, k·p interpolation between the k-points, spin-polarised): 4.8 min on 16 vCPUs (AMD EPYC).", "r²SCAN+U single point with independent-particle optics (44 atoms, 72 k-points, 1 k-point for the optics, 88 empty bands, spin-polarised): 3.4 min on 16 vCPUs (AMD EPYC).", "Together these used 2.8 vCPU-hours."]}}